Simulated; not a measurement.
{"formula": "Sn2P2S6", "space_group": "R-3", "property": "infrared spectrum", "method": {"name": "r²SCAN+rVV10, from the harmonic vibrations at Γ and the Born charges, with the response to a field in r²SCAN", "program": "dft", "known_error": "In our tests of r²SCAN on 200 measured infrared and Raman lines of 41 crystals, half of the frequencies were within 1.6% and nine in ten within 7%, soft ones worst, but no intensity was compared with a measurement."}, "notes": ["By symmetry, the optical modes are 5Ag + 5Eg, seen in Raman spectra alone; and 4Au + 4Eu, seen in infrared spectra alone.", "Only a few kinds of bond are examined in naming a mode's motion, so it may also stretch others.", "The lines are at their harmonic, transverse frequencies. Stability away from Γ wasn't calculated. Intensities are areas, averaged over directions and for a mole of the formula as it's written. A relative one has the largest as 100, and is null where symmetry forbids the line. Brackets give the direction of the field that is absorbed. Only the main shares of the kinetic energy are given.", "The values leave out spin–orbit coupling.", "The remaining notes are on the crystal's structure and ground state.", "The gap in r²SCAN+rVV10 is typically 20 to 30% too narrow, by our tests."], "caution": "The crystal's structure or ground state is in some doubt; see the notes after the results.", "values": {"infrared_active_lines": 8, "strongest_line_cm-1": 554, "its_intensity_km_per_mol": 3046, "total_intensity_km_per_mol": 5246, "highest_polar_longitudinal_frequency_cm-1": 588, "lines": [{"frequency_cm-1": 48, "symmetry": "Ag", "relative_intensity": null, "raman_active": true, "kinetic_energy": "Sn 86%"}, {"frequency_cm-1": 73, "symmetry": "Eu (⊥ c)", "relative_intensity": 58, "raman_active": false, "kinetic_energy": "Sn 51%, S 42%"}, {"frequency_cm-1": 83, "symmetry": "Eg", "relative_intensity": null, "raman_active": true, "kinetic_energy": "Sn 96%"}, {"frequency_cm-1": 106, "symmetry": "Ag", "relative_intensity": null, "raman_active": true, "kinetic_energy": "S 86%", "motion": "turns P₂S₆ groups"}, {"frequency_cm-1": 113, "symmetry": "Au (∥ c)", "relative_intensity": 2, "raman_active": false, "kinetic_energy": "Sn 45%, P 35%, S 20%"}, {"frequency_cm-1": 130, "symmetry": "Eg", "relative_intensity": null, "raman_active": true, "kinetic_energy": "S 91%", "motion": "turns P₂S₆ groups"}, {"frequency_cm-1": 159, "symmetry": "Au (∥ c)", "relative_intensity": 0, "raman_active": false, "kinetic_energy": "S 99%", "motion": "bends P₂S₆ groups"}, {"frequency_cm-1": 162, "symmetry": "Eu (⊥ c)", "relative_intensity": 7, "raman_active": false, "kinetic_energy": "S 93%", "motion": "bends P₂S₆ groups"}, {"frequency_cm-1": 168, "symmetry": "Eg", "relative_intensity": null, "raman_active": true, "kinetic_energy": "S 91%", "motion": "bends P₂S₆ groups"}, {"frequency_cm-1": 212, "symmetry": "Ag", "relative_intensity": null, "raman_active": true, "kinetic_energy": "S 96%", "motion": "bends P₂S₆ groups"}, {"frequency_cm-1": 230, "symmetry": "Eu (⊥ c)", "relative_intensity": 3, "raman_active": false, "kinetic_energy": "S 89%", "motion": "bends P₂S₆ groups"}, {"frequency_cm-1": 248, "symmetry": "Eg", "relative_intensity": null, "raman_active": true, "kinetic_energy": "S 80%, P 20%", "motion": "bends P₂S₆ groups"}, {"frequency_cm-1": 282, "symmetry": "Au (∥ c)", "relative_intensity": 2, "raman_active": false, "kinetic_energy": "S 65%, P 29%", "motion": "bends P₂S₆ groups"}, {"frequency_cm-1": 368, "symmetry": "Ag", "relative_intensity": null, "raman_active": true, "kinetic_energy": "S 81%, P 19%", "motion": "stretches P–P"}, {"frequency_cm-1": 423, "symmetry": "Au (∥ c)", "relative_intensity": 0, "raman_active": false, "kinetic_energy": "S 76%, P 23%", "motion": "stretches P–S symmetrically"}, {"frequency_cm-1": 530, "symmetry": "Eg", "relative_intensity": null, "raman_active": true, "kinetic_energy": "P 65%, S 35%", "motion": "stretches P–S antisymmetrically"}, {"frequency_cm-1": 554, "symmetry": "Eu (⊥ c)", "relative_intensity": 100, "raman_active": false, "kinetic_energy": "P 63%, S 37%", "motion": "stretches P–S antisymmetrically"}, {"frequency_cm-1": 560, "symmetry": "Ag", "relative_intensity": null, "raman_active": true, "kinetic_energy": "P 78%, S 22%", "motion": "stretches P–S symmetrically"}]}, "structure": {"cell": {"a": 6.586, "c": 19.21}, "sites": [["Sn", "6c", 0, 0, 0.1885], ["P", "6c", 0, 0, 0.4425], ["S", "18f", 0.0746, 0.3271, 0.5866]], "relaxed_in": "r²SCAN+rVV10", "starting_structure": "a calculated one from the Materials Project"}, "ground_state": {"method": "r²SCAN+rVV10", "program": "dft", "energy_above_hull_meV_per_atom": 65, "magnetic_order": "none"}, "notes_on_the_results": {"notes": ["The Born charges, as means over directions and each element's atoms, are 3.64 for Sn, 2.39 for P and −2.01 for S. A line's dipole needn't follow from the mean Born charges, since their principal values run from 1.62 to 4.65 for Sn, from 0.22 to 3.48 for P and from −3.43 to −0.60 for S.", "The remaining notes are on the crystal's structure and ground state.", "The crystal lies 65 meV per atom above another structure of this formula, a measured one (COD 7222638) in space group Pc."]}, "run_times": {"this_property": ["r²SCAN+rVV10 finite-difference Γ-point phonons with their ground state (10 atoms, 4×4×4 k-mesh): 58 s on 16 vCPUs (Intel Xeon).", "r²SCAN DFPT permittivity and Born charges with their ground state (10 atoms, 4×4×4 k-mesh, further k-points of its own for the field's response): 12 s on 16 vCPUs (AMD EPYC).", "Together these used 19 vCPU-minutes."]}}